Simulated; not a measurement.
{"material": "amorphous SiO₂/largely crystalline HfO₂ with an oxide layer of 75% Sn and 25% Mo", "family": "dipole layers between amorphous silica and largely crystalline hafnia", "design": {"dopant": "Sn", "codopant": "Mo", "share": 25}, "added_cations_1e14_per_cm2": {"Mo": 1.81, "Sn": 5.44}, "method": "Learned potentials made this structure. NEP89 quenched the two films, and PET-MAD relaxed them, and then, with every mass set to 25 u, melted the middle of the stack at 5000 K, held it at 3200 K for 4.5 ps, cooled it to 1400 K in 9 ps and then to 100 K, and relaxed it. r²SCAN at 500 eV (PAW, Γ point, dipole correction) then relaxed it for up to 12 steps, towards 0.12 eV/Å. Atoms tagged 0 stayed where the potentials put them, and those tagged 2 moved as one body. The undoped stacks' and crystalline oxides' values were calculated beforehand in the DFT code, with the same PAW files. A threshold shift is the vacuum step of a blank, which is the same stack with a layer of HfO₂, less this stack's.", "check_against_measurements": "This method missed its check: for six elements, differences between mean shifts were 0.32 V off, where 0.25 was allowed and predicting no change gives 0.44. That supports a large change's direction, and not its size. The other quantities are unchecked. No measured shift was compared for Mo. No measured shift was compared for Sn.", "limits": "There is no silicon channel, gate metal or fixed charge, and the layer was put at the interface by hand. The potentials have no explicit long-range electrostatics. PET-MAD's energies favour large dipoles more than r²SCAN's do, so it probably exaggerates differences between layers. The slab's free faces can set its gap. The melt's height is fixed by an assumed volume for each oxide, which the added thickness mostly repeats.", "note": "This is one small glass. Its step scatters from glass to glass by 0.6 to 1.2 V, depending on the layer, so only the mean of many is a prediction. A state's shares are as the DFT code divides it among the atoms, and another division would give other shares.", "zero_of_the_shifts": "The blank only adds HfO₂ to HfO₂, which should shift nothing, yet its vacuum step lies 0.26 ± 0.05 V from that of the stack with no layer, for an unknown cause. So the zero of these shifts is unsure by about that much, and those from the blank were mostly more negative than the measured ones. This layer's mean shift is negative from the blank and positive from the stack with no layer, so the calculation doesn't show which way it moves a threshold.", "threshold_shift_of_all_cells_V": {"mean": -0.128, "standard_error": 0.074, "cells": 120, "mean_from_the_stack_with_no_layer": 0.146}, "r2SCAN": {"vacuum_step_hafnia_less_silica_eV": -1.253, "slab_gap_eV": 2.501, "highest_filled_state_shares": {"Si": 0.0, "O": 0.95, "Hf": 0.04, "Sn": 0.01, "Mo": 0.0}, "lowest_empty_state_shares": {"Si": 0.0, "O": 0.37, "Hf": 0.04, "Sn": 0.01, "Mo": 0.59}, "threshold_shift_V": -0.373, "largest_force_left_eV_per_angstrom": 0.117, "dopants": {"Mo": {"effective_coordination_number": 3.93, "oxygen_bond_angstrom": 1.814, "share_of_its_oxygens_on_Si": 0.0, "share_of_its_oxygens_on_Hf": 0.56}, "Sn": {"effective_coordination_number": 5.06, "oxygen_bond_angstrom": 2.039, "share_of_its_oxygens_on_Si": 0.31, "share_of_its_oxygens_on_Hf": 0.58}}, "Si_O_Si_bridges": 44, "oxygens_on_one_Si": 8, "O_O_bonds": 0}, "structure_from_the_learned_potentials": {"cell_angstrom": [10.5, 10.5, 30.0], "elements": "Si Si O O Si O O Si O Si Si Si O O O O Si Si O O O O Si O O O O O Si O Si O O O O O Si O Si O Si O O O O O O O O O Si O Si Si Si Si O Si O O O O O Si Si O O O O O O Si O O O O O O Hf O O O O O Hf O O Hf O Hf O O Hf O O O Hf Hf O Hf Hf O O Hf O O O O Hf Hf O Hf Hf Hf O O O O Hf O O O O O O O Hf O Hf Hf O O Hf O O O O Hf Hf Hf O Hf O O O O O O Sn O O Mo Mo O Sn O O Sn O O O O O O Sn O O Sn O Sn", "tags": "10011110111001011101001010100101101010011100011111101000111000010011101011221221211222222111112112122221121222212121111222111111212221212121112211111111111111111111111111", "positions_angstrom": [[9.064, 3.617, 12.088], [10.06, 7.42, 6.53], [2.42, 7.739, 7.669], [3.768, 8.146, 10.015], [2.28, 3.64, 14.136], [0.884, 3.381, 9.874], [6.301, 5.269, 10.574], [6.4, 3.985, 7.077], [5.626, 0.165, 10.87], [5.131, 2.768, 13.782], [7.878, 3.416, 15.007], [7.18, 6.887, 6.224], [9.618, 8.591, 7.582], [1.424, 2.66, 15.144], [2.889, 2.609, 8.593], [0.205, 7.08, 10.887], [1.235, 2.63, 11.307], [7.616, 4.703, 9.818], [6.654, 5.325, 6.134], [10.291, 2.553, 12.038], [2.307, 5.9, 5.873], [6.117, 7.909, 5.493], [4.942, 4.97, 11.39], [0.992, 3.598, 7.067], [4.026, 4.23, 10.276], [8.722, 7.001, 5.664], [8.251, 7.624, 11.83], [6.251, 1.048, 8.641], [8.091, 9.01, 7.947], [5.168, 3.937, 12.64], [3.432, 8.661, 8.519], [1.899, 1.191, 10.849], [2.143, 5.173, 14.596], [0.709, 1.144, 8.514], [8.151, 3.471, 10.744], [4.889, 4.062, 7.646], [9.248, 6.491, 11.236], [2.571, 5.163, 8.347], [4.986, 8.916, 6.118], [2.254, 8.094, 12.112], [1.63, 0.232, 9.515], [0.928, 9.408, 10.095], [0.806, 8.001, 5.626], [0.138, 6.085, 7.291], [6.625, 2.439, 6.496], [4.909, 0.66, 20.25], [8.192, 0.646, 10.957], [9.483, 5.188, 12.2], [8.733, 2.389, 15.953], [8.678, 5.909, 9.833], [3.788, 7.909, 11.628], [2.778, 10.134, 8.512], [0.859, 8.45, 11.4], [1.266, 2.675, 8.402], [3.678, 4.028, 8.713], [6.469, 0.862, 7.016], [4.334, 6.395, 11.9], [5.494, 10.392, 12.466], [8.337, 3.25, 13.463], [7.447, 4.266, 8.276], [7.717, 10.283, 6.96], [4.834, 8.659, 7.725], [3.55, 8.438, 5.432], [6.939, 0.302, 9.947], [1.484, 5.181, 7.121], [7.299, 7.582, 7.71], [2.138, 3.327, 12.527], [7.593, 9.388, 9.418], [6.915, 10.083, 13.164], [5.354, 0.035, 6.091], [6.317, 2.918, 14.871], [2.321, 7.546, 6.054], [10.139, 7.747, 20.857], [7.738, 4.264, 20.929], [3.535, 4.273, 24.517], [5.98, 7.768, 24.565], [10.112, 0.82, 20.814], [6.3, 6.016, 22.753], [7.417, 0.768, 23.032], [3.775, 7.146, 16.551], [3.579, 6.013, 22.556], [7.911, 8.684, 14.955], [2.235, 6.078, 19.042], [8.834, 9.515, 22.556], [7.418, 4.267, 23.039], [8.788, 7.768, 24.513], [3.534, 0.769, 24.508], [2.169, 7.765, 23.034], [5.976, 0.763, 24.558], [3.217, 8.988, 16.986], [7.417, 9.682, 18.93], [10.214, 0.006, 14.493], [8.904, 9.599, 20.471], [4.905, 9.172, 18.477], [8.782, 0.77, 24.509], [1.366, 7.818, 17.164], [0.957, 7.833, 19.319], [10.082, 6.016, 24.142], [7.619, 7.714, 20.753], [2.169, 4.267, 23.039], [4.834, 9.514, 24.136], [6.299, 2.518, 22.75], [1.054, 9.516, 22.754], [5.756, 0.667, 18.331], [1.262, 1.08, 17.159], [5.979, 4.263, 24.568], [9.492, 9.788, 16.808], [8.828, 2.521, 22.556], [4.831, 6.014, 24.144], [2.166, 0.768, 23.037], [3.578, 2.524, 22.558], [8.976, 6.007, 20.418], [7.42, 7.765, 23.038], [3.817, 2.45, 20.39], [1.05, 6.015, 22.747], [2.392, 0.728, 20.9], [2.532, 4.194, 20.816], [2.39, 7.795, 20.901], [8.786, 2.471, 20.429], [8.786, 4.273, 24.514], [3.582, 9.513, 22.552], [1.049, 2.516, 22.747], [5.011, 4.109, 20.299], [4.096, 0.492, 16.959], [10.348, 4.593, 20.405], [10.29, 2.503, 18.967], [1.203, 4.146, 19.025], [5.873, 4.323, 17.189], [10.081, 9.515, 24.143], [3.803, 5.992, 20.408], [0.73, 7.764, 24.564], [0.725, 0.768, 24.566], [4.831, 2.516, 24.143], [4.872, 7.829, 20.692], [0.729, 4.264, 24.564], [4.727, 2.442, 18.383], [3.538, 7.767, 24.507], [0.952, 0.785, 19.338], [10.08, 2.516, 24.141], [3.036, 2.223, 16.91], [7.399, 7.557, 17.356], [3.728, 9.471, 20.446], [6.305, 9.514, 22.745], [8.828, 6.018, 22.556], [2.379, 9.505, 18.883], [8.09, 4.899, 15.599], [2.823, 4.171, 17.313], [2.238, 9.446, 15.326], [2.201, 5.907, 16.515], [4.582, 9.041, 12.486], [2.349, 2.358, 18.961], [7.816, 9.211, 16.554], [6.331, 4.172, 18.778], [7.211, 2.463, 18.942], [0.381, 8.818, 15.429], [7.946, 5.158, 18.588], [5.484, 6.057, 19.11], [8.519, 9.557, 12.204], [10.38, 9.579, 19.073], [0.414, 4.936, 17.209], [10.42, 9.182, 12.495], [10.007, 7.068, 15.423], [6.699, 0.105, 16.546], [3.756, 3.017, 14.686], [10.418, 1.466, 15.74], [4.954, 1.268, 13.169], [7.686, 0.801, 20.966], [9.142, 5.956, 16.902], [9.757, 6.826, 18.633], [6.324, 7.88, 19.186]]}, "structure_after_r2SCAN": {"cell_angstrom": [10.5, 10.5, 30.0], "elements": "Si Si O O Si O O Si O Si Si Si O O O O Si Si O O O O Si O O O O O Si O Si O O O O O Si O Si O Si O O O O O O O O O Si O Si Si Si Si O Si O O O O O Si Si O O O O O O Si O O O O O O Hf O O O O O Hf O O Hf O Hf O O Hf O O O Hf Hf O Hf Hf O O Hf O O O O Hf Hf O Hf Hf Hf O O O O Hf O O O O O O O Hf O Hf Hf O O Hf O O O O Hf Hf Hf O Hf O O O O O O Sn O O Mo Mo O Sn O O Sn O O O O O O Sn O O Sn O Sn", "tags": "10011110111001011101001010100101101010011100011111101000111000010011101011221221211222222111112112122221121222212121111222111111212221212121112211111111111111111111111111", "positions_angstrom": [[8.941, 3.63, 12.03], [10.06, 7.42, 6.53], [2.42, 7.739, 7.669], [3.756, 8.124, 10.006], [1.997, 3.643, 13.91], [0.794, 3.4, 9.81], [6.28, 5.205, 10.61], [6.4, 3.985, 7.077], [5.571, 0.097, 10.793], [4.8, 2.659, 13.647], [7.489, 3.287, 14.767], [7.18, 6.887, 6.224], [9.618, 8.591, 7.582], [1.063, 2.546, 14.72], [2.889, 2.609, 8.593], [0.122, 7.01, 10.891], [1.132, 2.648, 11.219], [7.591, 4.732, 9.797], [6.654, 5.325, 6.134], [10.228, 2.626, 12.037], [2.307, 5.9, 5.873], [6.117, 7.909, 5.493], [4.902, 4.937, 11.384], [0.992, 3.598, 7.067], [3.997, 4.225, 10.262], [8.722, 7.001, 5.664], [8.2, 7.795, 11.814], [6.251, 1.048, 8.641], [8.091, 9.01, 7.947], [5.027, 3.88, 12.608], [3.432, 8.661, 8.519], [1.805, 1.2, 10.83], [1.731, 5.147, 14.357], [0.709, 1.144, 8.514], [8.18, 3.464, 10.616], [4.889, 4.062, 7.646], [9.109, 6.566, 11.263], [2.571, 5.163, 8.347], [4.986, 8.916, 6.118], [2.241, 7.95, 12.087], [1.596, 0.201, 9.517], [0.908, 9.396, 10.187], [0.806, 8.001, 5.626], [0.138, 6.085, 7.291], [6.625, 2.439, 6.496], [4.229, 0.544, 19.786], [8.169, 0.686, 10.926], [9.231, 5.224, 12.223], [8.42, 2.413, 15.78], [8.558, 6.009, 9.842], [3.776, 7.854, 11.609], [2.778, 10.134, 8.512], [0.842, 8.333, 11.423], [1.266, 2.675, 8.402], [3.678, 4.028, 8.713], [6.469, 0.862, 7.016], [4.333, 6.36, 11.897], [5.358, 10.393, 12.387], [8.091, 3.089, 13.276], [7.447, 4.266, 8.276], [7.717, 10.283, 6.96], [4.834, 8.659, 7.725], [3.55, 8.438, 5.432], [6.92, 0.279, 9.934], [1.484, 5.181, 7.121], [7.299, 7.582, 7.71], [2.087, 3.412, 12.305], [7.596, 9.387, 9.409], [6.787, 10.325, 13.101], [5.354, 0.035, 6.091], [6.004, 2.638, 14.704], [2.321, 7.546, 6.054], [9.459, 7.659, 20.374], [7.062, 4.118, 20.445], [2.828, 4.142, 24.031], [5.274, 7.636, 24.079], [9.413, 0.678, 20.336], [5.594, 5.884, 22.267], [6.71, 0.637, 22.546], [3.213, 7.162, 16.18], [2.873, 5.881, 22.07], [6.972, 8.366, 14.572], [1.622, 6.019, 18.52], [8.127, 9.384, 22.07], [6.711, 4.136, 22.553], [8.081, 7.637, 24.027], [2.827, 0.637, 24.022], [1.462, 7.634, 22.548], [5.269, 0.632, 24.072], [2.591, 8.984, 16.538], [6.786, 9.548, 18.446], [9.397, 0.036, 13.997], [8.246, 9.458, 19.986], [4.268, 9.08, 18.044], [8.075, 0.639, 24.023], [0.738, 7.715, 16.646], [0.278, 7.743, 18.839], [9.375, 5.884, 23.656], [6.927, 7.582, 20.274], [1.462, 4.136, 22.553], [4.127, 9.382, 23.65], [5.592, 2.387, 22.264], [0.347, 9.385, 22.268], [5.211, 0.563, 17.908], [0.657, 1.006, 16.726], [5.273, 4.132, 24.082], [8.894, 9.504, 16.204], [8.121, 2.39, 22.07], [4.124, 5.883, 23.658], [1.459, 0.636, 22.551], [2.872, 2.392, 22.072], [8.282, 5.878, 19.933], [6.714, 7.634, 22.552], [3.178, 2.327, 19.948], [0.343, 5.884, 22.261], [1.706, 0.586, 20.433], [1.867, 4.094, 20.324], [1.701, 7.682, 20.413], [8.084, 2.318, 19.953], [8.079, 4.142, 24.028], [2.875, 9.382, 22.066], [0.342, 2.385, 22.261], [4.352, 3.995, 19.839], [3.53, 0.403, 16.529], [9.736, 4.588, 19.933], [9.669, 2.419, 18.582], [0.549, 4.014, 18.58], [5.184, 4.273, 16.726], [9.374, 9.384, 23.657], [3.147, 5.875, 19.944], [0.024, 7.632, 24.078], [0.018, 0.636, 24.08], [4.124, 2.385, 23.657], [4.198, 7.702, 20.228], [0.022, 4.132, 24.078], [4.159, 2.356, 17.955], [2.831, 7.635, 24.021], [0.287, 0.673, 18.883], [9.373, 2.385, 23.655], [2.494, 2.133, 16.54], [6.749, 7.396, 16.967], [3.06, 9.352, 19.978], [5.598, 9.383, 22.259], [8.121, 5.887, 22.07], [1.722, 9.402, 18.398], [7.477, 4.815, 15.224], [2.239, 4.066, 16.972], [1.52, 9.563, 14.94], [1.698, 5.856, 16.263], [4.534, 8.995, 12.473], [1.733, 2.215, 18.528], [7.158, 9.03, 16.103], [5.659, 4.052, 18.303], [6.586, 2.322, 18.44], [-0.197, 8.64, 14.869], [7.302, 4.983, 18.129], [4.823, 5.929, 18.658], [8.489, 9.734, 12.303], [9.712, 9.479, 18.571], [-0.171, 4.861, 16.774], [10.412, 8.93, 12.619], [9.295, 6.972, 14.9], [6.121, -0.004, 16.125], [3.43, 3.0, 14.535], [9.97, 1.417, 15.224], [4.568, 1.201, 12.98], [6.974, 0.666, 20.466], [8.565, 5.88, 16.447], [9.083, 6.746, 18.168], [5.646, 7.748, 18.706]]}, "run_times": ["melt and quench of 2 cells with the learned potential PET-MAD, 64 runs (170 atoms): 3,435 to 5,877 s each on 4 vCPUs (AMD EPYC, Intel Xeon).", "r²SCAN relaxation, 128 runs (170 atoms): 149 to 1,060 s each on 16 vCPUs (AMD EPYC, Intel Xeon).", "HSE06 single point, 3 runs (170 atoms): 478 to 799 s each on 16 vCPUs (AMD EPYC, Intel Xeon)."]}